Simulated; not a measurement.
{"formula": "SrGeO3", "space_group": "Pm-3m", "property": "relaxed structure and formation energy", "method": {"name": "r²SCAN", "program": "dft", "known_error": "On oxides and halides in our tests, it missed measured formation enthalpies by 0.07 eV per atom and volumes by 1% on average. Its competing phases and elements may have used one too. Put on one zero, their energies agreed within 0.13 meV per atom in nine of ten, but about one magnetic run in fifty ended in another state."}, "notes": ["A learned potential took the relaxation's first steps, and DFT finished it. No distortion of lower symmetry was looked for, except any that an order of spins or orbitals brings, so the crystal may be unstable against one.", "The hull is built from a list of measured and predicted phases of these elements, in the same method. Most of those were relaxed by a learned potential and then loosely by DFT, which in a few left the potential's cell as it was.", "The measured crystal that matches it was made under high pressure, and may be only metastable at normal pressure.", "The formation energy is relative to fcc Sr (ferromagnetic in r²SCAN, unlike the real metal; the moments lower that metal by about 8 meV per Sr atom), diamond Ge and O₂ molecules.", "A real form can lie above another if it is made at high pressure or temperature. DFT can also misrank two forms, as r²SCAN puts rutile above anatase, and hcp Co above bcc."], "values": {"formation_energy_eV_per_atom": -2.437, "energy_above_hull_meV_per_atom": 84, "cohesive_energy_eV_per_atom": 5.28, "band_gap_eV": 0.95, "gap_is_direct": false, "least_direct_gap_eV": 1.71, "density_g_per_cm3": 6.29, "volume_Å3_per_atom": 11.0, "magnetic_order": "none", "dimensions_of_bonding": 3, "is_polar": false, "nearest_neighbours_Å": {"Ge–O": 1.9, "Sr–O": 2.69}, "neighbours": {"Sr": "12 O at 2.69 Å [SrO₁₂ cuboctahedron]", "Ge": "6 O at 1.90 Å [GeO₆ octahedron]", "O": "2 Ge at 1.90 Å (180° apart) and 4 Sr at 2.69 Å"}, "shortest_distances_of_other_pairs_Å": {"Sr–Ge": 3.29, "Sr–Sr": 3.8, "Ge–Ge": 3.8}, "lowest_mixture_of_other_formulas": [{"formula": "SrGe2O5", "space_group": "C2/c", "share_of_atoms": 0.533, "formation_energy_eV_per_atom": -2.251, "structure_is_by_analogy": true}, {"formula": "Sr2GeO4", "space_group": "Pna2_1", "share_of_atoms": 0.467, "formation_energy_eV_per_atom": -2.746, "structure_is_from": "the Materials Project"}], "energy_above_that_mixture_meV_per_atom": 44}, "measured": ["Measured at 298 K: a = 3.797 Å (Nakatsuka et al., Journal of Mineralogical and Petrological Sciences 113, 280, 2018; COD 1551299). That crystal was made under high pressure. The relaxed volume is 0.5% larger.", "The measured band gap is 2.7 eV, an indirect gap, at an unstated temperature, taken here to be of the form with space group Pm-3m (quoted by Liu et al., arXiv:2202.13494, 2022).", "The measured least direct gap is 3.5 eV, at an unstated temperature (quoted by Liu et al., arXiv:2202.13494, 2022).", "A measured gap includes the effects of vibrations and of spin–orbit coupling, which usually narrow it, and an optical one is lower again by the exciton's binding. Where the gap is indirect, a value that isn't said to be direct or indirect may be the lowest direct gap.", "Measured: band gap 2.7 eV (cubic perovskite).", "Measured on SrGeO3 (triclinic, P-1): density 4.47 g/cm³ (direct density measurement).", "Measured: smallest direct gap 3.5 eV (cubic perovskite).", "Measured on SrGeO3 (C2/c): volume 15.91 Å³/atom (293 K, diffraction)."], "structure": {"cell": {"a": 3.803}, "sites": [["Sr", "1a", 0, 0, 0], ["Ge", "1b", 0.5, 0.5, 0.5], ["O", "3c", 0, 0.5, 0.5]], "relaxed_in": "r²SCAN", "before_relaxation": {"source": "a measured one from the Crystallography Open Database", "space_group": "Pm-3m", "cell": {"a": 3.797}, "sites": [["Sr", "1a", 0, 0, 0], ["Ge", "1b", 0.5, 0.5, 0.5], ["O", "3c", 0, 0.5, 0.5]]}}, "notes_on_the_results": {"notes": ["Through its 12 O, Sr shares faces with 6 Sr and 8 Ge, and corners with 12 Sr. Through its 6 O, Ge shares faces with 8 Sr, and corners with 6 Ge (Ge–O–Ge 180°).", "The crystal lies 84 meV per atom above another structure of this formula, a measured one (COD 1530475) in space group P-1. That structure has a formation energy of −2.521 eV per atom and 15.1 Å³ per atom, and is listed with 60 atoms in its primitive cell. On its own mesh of k-points, that structure's gap is 4.1 eV in r²SCAN.", "The relaxed crystal is itself among the listed phases, one from the Materials Project, and the Materials Project or the COD lists a sample in its space group.", "No moments survive from a start with parallel spins.", "The band gap is indirect, from R to Γ. The least direct gap lies at Γ.", "At its size, the gap in r²SCAN is typically 20 to 40% too narrow, by our tests, and can be under half the real one."]}, "run_times": {"relaxation_and_ground_state": ["The learned potential PET-MAD, first guess at the structure, which DFT may not use (5 atoms): 11 s on 4 vCPUs (Intel Xeon).", "r²SCAN single point, 2 runs (5 atoms): 4 s (256 k-points, spin-polarised) and 9 s (686 k-points) on 4 vCPUs (Intel Xeon).", "r²SCAN relaxation (5 atoms, 500 k-points, 6 steps): 5 s on 4 vCPUs (Intel Xeon 6975P-C).", "r²SCAN single point with band energies, 2 runs (5 atoms, 500 k-points): 3 s (bands at 4 k-points) and 4 s (bands at 85 k-points) on 4 vCPUs (AMD EPYC 9R45).", "Together these used 2.4 vCPU-minutes."]}}